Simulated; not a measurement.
{"material": "amorphous SiO₂/largely crystalline HfO₂ with an oxide layer of 50% Li and 50% Sn, at 3.6×10¹⁴ cations/cm²", "family": "thinner and thicker dipole layers between amorphous silica and largely crystalline hafnia", "design": {"dopant": "Sn", "codopant": "Li", "share": 50, "cations": 4}, "added_cations_1e14_per_cm2": {"Li": 1.81, "Sn": 1.81}, "method": "Learned potentials made this structure. NEP89 quenched the two films, and PET-MAD relaxed them, and then, with every mass set to 25 u, melted the middle of the stack at 5000 K, held it at 3200 K for 4.5 ps, cooled it to 1400 K in 9 ps and then to 100 K, and relaxed it. r²SCAN at 500 eV (PAW, Γ point, dipole correction) then relaxed it for up to 12 steps, towards 0.12 eV/Å. Atoms tagged 0 stayed where the potentials put them, and those tagged 2 moved as one body. The undoped stacks' and crystalline oxides' values were calculated beforehand in the DFT code, with the same PAW files. A threshold shift is the vacuum step of a blank, which is the same stack with a layer of HfO₂, less this stack's. The blank's layer has as many cations as this one. What HSE06 adds to the blank is taken from a blank with eight. No cell was tested for whether bonds still join the silica to the hafnia.", "check_against_measurements": "At this dose the method failed its check. With La, Al and Y, mean shifts from the blank were 0.165 V off, where predicting no shift gives 0.166, though the three came out in the measured order. From the stack with no layer, which wasn't the check's zero, they were 0.05 V off. The measured values were interpolated or scaled from other doses, and the other elements and quantities are unchecked at this one. No measured shift was compared for Li. No measured shift was compared for Sn.", "limits": "There is no silicon channel, gate metal or fixed charge, and the layer was put at the interface by hand. The potentials have no explicit long-range electrostatics. PET-MAD's energies favour large dipoles more than r²SCAN's do, so it probably exaggerates differences between layers. The slab's free faces can set its gap. The melt's height is fixed by an assumed volume for each oxide, which the added thickness mostly repeats.", "note": "This is one small glass. Its step scatters from glass to glass by 0.6 to 1.2 V, depending on the layer, so only the mean of many is a prediction. A state's shares are as the DFT code divides it among the atoms, and another division would give other shares.", "zero_of_the_shifts": "The blank only adds HfO₂ to HfO₂, which should shift nothing, yet its vacuum step lies 0.21 ± 0.05 V from that of the stack with no layer, for an unknown cause. So the zero of these shifts is unsure by about that much, and those from the blank were mostly more negative than the measured ones.", "threshold_shift_of_all_cells_V": {"mean": -0.306, "standard_error": 0.077, "cells": 124, "mean_from_the_stack_with_no_layer": -0.094}, "r2SCAN": {"vacuum_step_hafnia_less_silica_eV": -1.079, "slab_gap_eV": 3.182, "highest_filled_state_shares": {"Si": 0.0, "O": 0.95, "Hf": 0.05, "Li": 0.0, "Sn": 0.0}, "lowest_empty_state_shares": {"Si": 0.05, "O": 0.59, "Hf": 0.04, "Li": 0.0, "Sn": 0.32}, "threshold_shift_V": -0.664, "largest_force_left_eV_per_angstrom": 0.119, "dopants": {"Li": {"effective_coordination_number": 2.79, "oxygen_bond_angstrom": 1.952, "share_of_its_oxygens_on_Si": 0.33, "share_of_its_oxygens_on_Hf": 1.0}, "Sn": {"effective_coordination_number": 4.92, "oxygen_bond_angstrom": 2.008, "share_of_its_oxygens_on_Si": 0.56, "share_of_its_oxygens_on_Hf": 0.44}}, "Si_O_Si_bridges": 42, "oxygens_on_one_Si": 12, "O_O_bonds": 0}, "structure_from_the_learned_potentials": {"cell_angstrom": [10.5, 10.5, 28.0], "elements": "Si O O O O O O Si O Si O O Si O Si Si O O O O O O O Si O Si Si Si O Si O O Si O Si O O O Si Si O O O O O O Si Si O O O O O O Si Si O O O O O Si Si O O O O Si O Si O Si O Hf Hf O Hf Hf Hf O O Hf Hf O O Hf Hf O Hf O O O O O O O Hf O Hf Hf O O O Hf O O O O O O Hf O O Hf O O O Hf O O O Hf O O O Hf O Hf O O O O O O O Hf Hf O Hf Hf O O O O O Li O Sn Sn O Li O O", "tags": "000101010101000101100110101010011100000101101001111000110010110010111110122221212221221211212122211112212211221111111222222112211121212112212111111111111", "positions_angstrom": [[4.192, 7.309, 6.563], [10.113, 2.678, 7.239], [5.676, 0.878, 5.441], [1.494, 5.582, 13.466], [7.445, 2.252, 6.946], [6.293, 8.898, 12.415], [2.158, 2.069, 6.717], [4.723, 8.77, 12.128], [2.629, 6.923, 6.335], [6.173, 0.169, 15.163], [1.363, 6.406, 8.664], [2.664, 5.862, 10.885], [7.486, 5.762, 8.897], [6.693, 7.176, 8.784], [5.198, 10.013, 6.26], [8.781, 0.236, 10.098], [8.448, 8.192, 6.696], [7.429, 5.395, 10.481], [3.782, 7.845, 13.091], [10.499, 6.681, 6.296], [5.989, 3.708, 5.573], [3.58, 3.317, 10.541], [0.567, 7.614, 10.72], [3.377, 1.341, 7.513], [4.818, 9.755, 15.022], [1.363, 6.176, 7.036], [1.061, 1.57, 12.787], [5.959, 2.256, 6.323], [8.471, 2.269, 13.904], [1.162, 3.162, 7.399], [6.44, 9.789, 7.281], [6.828, 6.27, 13.019], [1.198, 6.21, 10.279], [10.197, 10.093, 10.601], [8.837, 1.728, 7.544], [5.156, 6.067, 6.204], [8.263, 9.516, 9.099], [6.666, 4.734, 7.943], [5.213, 7.354, 9.401], [0.432, 4.68, 12.673], [4.788, 8.552, 5.657], [8.052, 0.658, 11.546], [4.823, 5.741, 9.602], [4.737, 2.256, 7.423], [4.032, 10.204, 12.374], [1.644, 3.34, 8.955], [6.424, 5.077, 6.349], [8.554, 0.883, 13.098], [10.176, 0.716, 13.048], [5.739, 1.721, 15.182], [1.647, 1.622, 11.233], [8.926, 6.031, 8.214], [8.643, 1.626, 9.151], [3.774, 10.405, 6.929], [8.202, 3.841, 13.694], [6.6, 5.122, 11.854], [4.245, 7.67, 8.161], [7.83, 5.786, 5.848], [4.757, 8.287, 10.58], [1.404, 4.589, 6.712], [0.79, 3.136, 13.025], [0.109, 8.863, 11.624], [8.938, 6.659, 6.703], [8.978, 0.225, 6.931], [2.224, 1.015, 13.754], [2.813, 1.052, 9.01], [0.332, 5.039, 11.062], [2.39, 2.313, 9.977], [1.312, 9.204, 12.616], [3.947, 4.929, 10.679], [4.993, 4.934, 11.915], [8.029, 9.513, 7.489], [9.795, 9.638, 16.935], [9.731, 1.645, 22.132], [4.484, 9.479, 21.031], [0.985, 8.04, 22.556], [6.232, 1.644, 22.133], [2.579, 5.721, 18.439], [9.731, 6.895, 22.131], [0.94, 1.634, 18.195], [2.733, 8.362, 20.739], [7.981, 9.482, 21.035], [2.733, 6.892, 22.128], [8.131, 6.973, 18.723], [0.979, 5.599, 22.498], [0.982, 4.228, 21.03], [9.758, 5.769, 18.472], [7.977, 5.601, 22.505], [2.845, 0.877, 18.162], [7.974, 9.62, 18.902], [7.983, 2.794, 22.558], [7.559, 10.406, 14.118], [6.233, 3.114, 20.743], [8.17, 1.633, 18.221], [7.984, 8.043, 22.559], [4.482, 8.04, 22.557], [7.981, 4.231, 21.033], [2.207, 5.246, 16.498], [8.135, 8.315, 17.242], [6.491, 0.658, 18.485], [6.068, 7.547, 17.611], [2.732, 3.112, 20.738], [4.48, 2.791, 22.557], [4.499, 8.666, 16.932], [7.978, 0.352, 22.507], [9.72, 0.392, 20.548], [4.997, 1.89, 18.014], [7.431, 7.53, 15.304], [0.985, 2.79, 22.556], [2.728, 0.388, 20.546], [2.823, 6.12, 14.845], [9.818, 7.095, 16.864], [3.088, 7.561, 17.771], [4.72, 3.074, 16.296], [4.424, 4.881, 18.92], [0.998, 9.648, 18.908], [2.942, 2.422, 16.773], [0.983, 9.478, 21.03], [9.731, 8.366, 20.743], [6.228, 0.391, 20.547], [0.979, 0.349, 22.5], [4.482, 4.229, 21.03], [2.729, 5.637, 20.546], [6.676, 10.088, 16.637], [4.597, 7.049, 15.506], [6.233, 6.892, 22.132], [6.226, 5.64, 20.545], [6.385, 5.71, 18.515], [0.918, 4.441, 18.826], [2.0, 8.002, 15.272], [4.483, 0.349, 22.503], [9.432, 4.806, 13.271], [6.233, 8.365, 20.744], [4.602, 9.849, 18.698], [9.72, 5.641, 20.546], [2.738, 9.473, 13.924], [9.825, 0.526, 18.441], [9.732, 3.116, 20.743], [2.732, 1.642, 22.13], [1.067, 8.391, 17.28], [4.482, 5.598, 22.502], [8.033, 4.519, 18.884], [5.908, 4.699, 16.865], [0.913, 6.971, 18.752], [4.379, 4.552, 14.777], [3.831, 1.475, 12.658], [9.3, 8.431, 12.502], [7.678, 8.105, 13.447], [6.071, 5.774, 15.108], [7.179, 3.749, 12.432], [1.348, 3.254, 17.293], [2.675, 9.981, 16.789], [7.561, 4.469, 15.004]]}, "structure_after_r2SCAN": {"cell_angstrom": [10.5, 10.5, 28.0], "elements": "Si O O O O O O Si O Si O O Si O Si Si O O O O O O O Si O Si Si Si O Si O O Si O Si O O O Si Si O O O O O O Si Si O O O O O O Si Si O O O O O Si Si O O O O Si O Si O Si O Hf Hf O Hf Hf Hf O O Hf Hf O O Hf Hf O Hf O O O O O O O Hf O Hf Hf O O O Hf O O O O O O Hf O O Hf O O O Hf O O O Hf O O O Hf O Hf O O O O O O O Hf Hf O Hf Hf O O O O O Li O Sn Sn O Li O O", "tags": "000101010101000101100110101010011100000101101001111000110010110010111110122221212221221211212122211112212211221111111222222112211121212112212111111111111", "positions_angstrom": [[4.192, 7.309, 6.563], [10.113, 2.678, 7.239], [5.676, 0.878, 5.441], [1.652, 5.782, 13.504], [7.445, 2.252, 6.946], [6.467, 9.001, 12.257], [2.158, 2.069, 6.717], [4.868, 8.889, 12.085], [2.629, 6.923, 6.335], [6.519, 0.444, 14.984], [1.363, 6.406, 8.664], [2.736, 5.749, 10.877], [7.486, 5.762, 8.897], [6.693, 7.176, 8.784], [5.198, 10.013, 6.26], [8.88, 0.241, 10.056], [8.448, 8.192, 6.696], [7.514, 5.415, 10.457], [3.955, 7.998, 13.101], [10.499, 6.681, 6.296], [5.989, 3.708, 5.573], [3.715, 3.29, 10.449], [1.03, 7.831, 10.693], [3.377, 1.341, 7.513], [5.206, 9.993, 14.87], [1.363, 6.176, 7.036], [1.266, 1.781, 12.768], [5.959, 2.256, 6.323], [8.718, 2.381, 13.887], [1.162, 3.162, 7.399], [6.44, 9.789, 7.281], [6.998, 6.407, 12.912], [1.326, 6.314, 10.295], [10.345, 10.158, 10.488], [8.837, 1.728, 7.544], [5.156, 6.067, 6.204], [8.263, 9.516, 9.099], [6.666, 4.734, 7.943], [5.213, 7.354, 9.401], [0.552, 4.901, 12.748], [4.788, 8.552, 5.657], [8.253, 0.726, 11.52], [4.864, 5.743, 9.572], [4.737, 2.256, 7.423], [4.225, 10.348, 12.326], [1.644, 3.34, 8.955], [6.424, 5.077, 6.349], [8.813, 1.033, 13.024], [10.417, 0.877, 12.999], [6.033, 1.959, 14.806], [1.728, 1.708, 11.208], [8.926, 6.031, 8.214], [8.643, 1.626, 9.151], [3.774, 10.405, 6.929], [8.352, 3.928, 13.7], [6.733, 5.163, 11.843], [4.245, 7.67, 8.161], [7.83, 5.786, 5.848], [4.782, 8.303, 10.576], [1.404, 4.589, 6.712], [0.966, 3.346, 12.952], [0.4, 9.025, 11.564], [8.938, 6.659, 6.703], [8.978, 0.225, 6.931], [2.469, 1.286, 13.72], [2.813, 1.052, 9.01], [0.322, 5.342, 11.168], [2.461, 2.342, 9.946], [1.518, 9.457, 12.626], [4.06, 4.886, 10.656], [5.139, 4.895, 11.866], [8.029, 9.513, 7.489], [10.262, 10.022, 16.786], [10.243, 2.175, 21.983], [4.995, 10.009, 20.882], [1.496, 8.57, 22.406], [6.744, 2.174, 21.983], [3.086, 6.185, 18.304], [10.243, 7.425, 21.982], [1.339, 2.102, 17.849], [3.245, 8.892, 20.589], [8.493, 10.012, 20.885], [3.244, 7.421, 21.979], [8.631, 7.441, 18.588], [1.491, 6.129, 22.348], [1.494, 4.758, 20.88], [10.249, 6.189, 18.315], [8.489, 6.131, 22.355], [3.099, 1.096, 17.965], [8.493, 10.085, 18.737], [8.495, 3.324, 22.409], [7.86, 10.509, 13.979], [6.744, 3.644, 20.593], [8.736, 2.073, 18.004], [8.495, 8.573, 22.409], [4.993, 8.57, 22.408], [8.492, 4.761, 20.883], [2.663, 5.597, 16.411], [8.59, 8.727, 17.101], [7.023, 1.146, 18.294], [6.531, 8.042, 17.527], [3.244, 3.642, 20.588], [4.992, 3.32, 22.407], [4.964, 9.052, 16.783], [8.489, 0.882, 22.357], [10.232, 0.922, 20.398], [6.122, 2.71, 17.678], [7.782, 7.76, 15.136], [1.496, 3.32, 22.407], [3.239, 0.917, 20.397], [3.15, 6.423, 14.675], [10.232, 7.469, 16.675], [3.533, 8.045, 17.681], [5.343, 3.443, 16.062], [4.923, 5.378, 18.831], [1.587, 10.168, 18.703], [3.666, 2.683, 16.788], [1.494, 10.008, 20.881], [10.243, 8.896, 20.594], [6.739, 0.921, 20.397], [1.491, 0.879, 22.35], [4.994, 4.759, 20.88], [3.24, 6.167, 20.396], [7.09, 10.507, 16.47], [4.896, 7.432, 15.455], [6.744, 7.422, 21.982], [6.738, 6.17, 20.396], [6.871, 6.173, 18.378], [1.436, 4.914, 18.715], [2.224, 8.235, 15.167], [4.994, 0.879, 22.353], [9.583, 4.953, 13.455], [6.745, 8.895, 20.594], [5.001, 10.514, 18.413], [10.232, 6.171, 20.396], [2.957, 9.76, 13.945], [10.291, 0.962, 18.26], [10.244, 3.646, 20.594], [3.244, 2.172, 21.98], [1.472, 8.761, 17.073], [4.994, 6.128, 22.352], [8.523, 4.991, 18.722], [6.207, 5.29, 16.75], [1.36, 7.434, 18.591], [4.699, 4.956, 14.601], [4.192, 1.649, 12.716], [9.582, 8.448, 12.354], [7.919, 8.292, 13.255], [6.356, 6.162, 14.974], [7.421, 3.827, 12.376], [2.019, 3.708, 17.076], [3.007, 10.311, 16.42], [7.487, 4.46, 14.92]]}, "run_times": ["melt and quench of 2 cells with the learned potential PET-MAD, 64 runs (153 atoms): 2,410 to 6,810 s each on 4 vCPUs (AMD EPYC, Intel Xeon).", "r²SCAN relaxation, 128 runs (153 atoms): 100 to 807 s each on 16 vCPUs (AMD EPYC, Intel Xeon).", "HSE06 single point, 4 runs (153 atoms): 536 to 932 s each on 16 vCPUs (AMD EPYC, Intel Xeon)."]}